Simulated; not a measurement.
{"formula": "Na3OsO4(OH)2", "space_group": "P2_1/m", "property": "band gap", "method": {"name": "HSE06, without phonons or spin–orbit coupling", "program": "dft", "known_error": "In our one test on a magnet of a 4d or 5d metal HSE06's gap was about 2 eV wider than the measured one, and in 44 magnetic insulators of 3d metals it missed by 0.7 eV on average."}, "notes": ["Whether the gap is direct is judged in the zone of the magnetic cell, which is twice as large as the crystal's primitive cell and folds its bands.", "Spin–orbit coupling, which is left out, may change this gap.", "An atomic sphere holds only a third to three quarters of a 4d or 5d ion's spin.", "The remaining notes are on the crystal's structure and ground state.", "The magnetic orders were compared without spin–orbit coupling, which is strong on Os, and can change which is lowest.", "r²SCAN can choose the wrong magnetic order, or give one to a crystal that really has none."], "structure": {"cell": {"a": 5.72, "b": 9.213, "c": 5.906, "beta": 118.01}, "sites": [["Na", "2e", 0.0179, 0.25, 0.4799], ["Na", "4f", 0.4542, 0.0726, 0.2492], ["Os", "2e", 0.7824, 0.25, 0.8789], ["O", "2e", 0.1322, 0.25, 0.0166], ["O", "2e", 0.4634, 0.25, 0.6077], ["O", "4f", 0.1776, 0.5821, 0.3541], ["O", "4f", 0.2572, 0.6085, 0.9283], ["H", "4f", 0.0149, 0.5288, 0.2505]], "relaxed_in": "r²SCAN", "starting_structure": "a measured one from the Crystallography Open Database"}, "values": {"band_gap_eV": 2.2, "gap_type": "indirect, but nearly direct", "least_direct_gap_eV": 2.23, "band_gap_with_spin_orbit_eV": null, "sizes_of_the_largest_moments_within_atomic_spheres_μB": {"Os": 0.38, "O": 0.13}}, "ground_state": {"method": "r²SCAN", "program": "dft", "energy_above_hull_meV_per_atom": 0, "band_gap_eV": 0.92, "band_gap_with_spin_orbit_eV": 0.92, "magnetic_order": "antiferromagnetic"}, "notes_on_the_results": {"notes": ["HSE06 with spin–orbit coupling isn't set up here for magnets. The change that the coupling makes in r²SCAN would leave a gap of 2.20 eV, but what it does to this partly filled shell there needn't hold in HSE06."]}, "run_times": {"this_property": ["HSE06 single point with band energies (48 atoms, 16 k-points, bands at 7 k-points, spin-polarised): 77 s on 32 vCPUs (AMD EPYC)."]}}